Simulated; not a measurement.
{"formula": "YPt7Ge2", "space_group": "I4/mmm", "property": "relaxed structure and formation energy", "method": {"name": "r²SCAN", "program": "our DFT code", "known_error": "On alloys and other crystals with few anions or none in our tests, it missed measured formation enthalpies by 0.05 eV per atom and volumes by 1.5% on average. Its competing phases and elements may have used any of our builds. Put on one zero, their energies agreed within 0.13 meV per atom in nine of ten, but about one magnetic run in fifty ended in another state."}, "notes": ["A learned potential took the relaxation's first steps, and DFT finished it. No distortion of lower symmetry was looked for, except any that an order of spins or orbitals brings, so the crystal may be unstable against one.", "The values with spin–orbit coupling rest on a further run, with no atom moved. All the others leave it out. In our tests on six compounds, our DFT code and VASP differed by 0.01 eV per atom on average in the coupling's effect on the formation energy.", "The hull is built from a list of measured and predicted phases of these elements, in the same method. Most of those were relaxed by a learned potential and then loosely by DFT, which in a few left the potential's cell as it was.", "In our tests the cohesive energies of 22 transition metals missed by 0.4 eV per atom on average, and a compound carries its elements' errors in proportion.", "The states at the Fermi level are averaged over about 0.1 eV.", "A label such as Pt1 counts that element's sites, in the structure's order.", "The formation energy is relative to hcp Y (ferromagnetic in r²SCAN, unlike the real metal; the moments lower that metal by about 40 meV per Y atom), fcc Pt and diamond Ge.", "Our list of phases has no other structure of this formula, so none was compared."], "values": {"formation_energy_eV_per_atom": -0.708, "energy_above_hull_meV_per_atom": 10, "cohesive_energy_eV_per_atom": 5.87, "band_gap_eV": 0.0, "states_at_fermi_level_per_eV_per_atom": 0.28, "unenhanced_sommerfeld_coefficient_mJ_per_K2_per_mol_of_atoms": 0.65, "density_g_per_cm3": 15.78, "volume_Å3_per_atom": 16.83, "magnetic_order": "none", "formation_energy_with_spin_orbit_eV_per_atom": -0.658, "band_gap_with_spin_orbit_eV": 0.0, "states_at_fermi_level_with_spin_orbit_per_eV_per_atom": 0.28, "dimensions_of_bonding": 3, "is_polar": false, "nearest_neighbours_Å": {"Pt–Ge": 2.5, "Y–Pt": 2.87}, "neighbours": {"Y": "12 Pt (4 at 2.87 and 8 at 2.93 Å) [cuboctahedron]", "Pt1": "4 Y at 2.87 Å and 8 Pt at 2.93 Å [cuboctahedron]", "Pt2": "4 Ge at 2.54 Å and 6 Pt (4 at 2.87 and 2 at 2.99 Å)", "Pt3": "2 Ge at 2.50 Å (108° apart), 7 Pt (4 at 2.87, 2 at 2.93 and 1 at 2.99 Å) and 2 Y at 2.93 Å", "Ge": "8 Pt (4 at 2.50 and 4 at 2.54 Å) [cube]"}, "lowest_mixture_of_other_formulas": [{"formula": "YPt5Ge", "space_group": "P4/mmm", "share_of_atoms": 0.7, "formation_energy_eV_per_atom": -0.842, "structure_is_by_analogy": true}, {"formula": "Pt2Ge", "space_group": "I4/mmm", "share_of_atoms": 0.3, "formation_energy_eV_per_atom": -0.428, "structure_is_by_analogy": true}], "energy_above_that_mixture_meV_per_atom": 10}, "structure": {"cell": {"a": 4.06, "c": 20.427}, "sites": [["Y", "2a", 0, 0, 0], ["Pt", "2b", 0, 0, 0.5], ["Pt", "4d", 0, 0.5, 0.25], ["Pt", "8g", 0, 0.5, 0.1035], ["Ge", "4e", 0, 0, 0.3249]], "relaxed_in": "r²SCAN", "before_relaxation": {"source": "a calculated one from the Alexandria database", "space_group": "I4/mmm", "cell": {"a": 4.097, "c": 20.591}, "sites": [["Y", "2a", 0, 0, 0], ["Pt", "2b", 0, 0, 0.5], ["Pt", "4d", 0, 0.5, 0.25], ["Pt", "8g", 0, 0.5, 0.1033], ["Ge", "4e", 0, 0, 0.3247]]}}, "notes_on_the_results": {"notes": ["The relaxed crystal is itself among the listed phases, one from Alexandria.", "No lower state came from starting with parallel spins."]}, "run_times": {"relaxation_and_ground_state": ["The learned potential PET-MAD, first guess at the structure, which DFT may not use (10 atoms): 11 s on 4 vCPUs (Intel Xeon).", "Our DFT code, r²SCAN single point, 5 runs (10 atoms): from 7 s (64 k-points, spin-polarised) to 15 s (576 k-points) on 4 vCPUs, summing to 56 s.", "Our DFT code, r²SCAN relaxation (10 atoms, 243 k-points, 5 steps): 12 s on 4 vCPUs (AMD EPYC 9R45).", "Our DFT code, r²SCAN single point with band energies (10 atoms, 256 k-points, bands at 157 k-points): 46 s on 4 vCPUs (Intel Xeon Platinum 8488C).", "Our DFT code, r²SCAN single point with density of states (10 atoms, 147 k-points, 1,176-point k-mesh for the density of states): 23 s on 4 vCPUs (Intel Xeon 6975P-C).", "Our DFT code, r²SCAN+SOC single point with density of states (10 atoms, 147 k-points, 1,176-point k-mesh for the density of states): 50 s on 4 vCPUs (AMD EPYC 9R45).", "Together these used 13 vCPU-minutes."]}}